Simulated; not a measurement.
{"material": "amorphous SiO₂/largely crystalline HfO₂ with an oxide layer of 50% Ce and 50% Dy", "family": "dipole layers between amorphous silica and largely crystalline hafnia", "design": {"dopant": "Ce", "codopant": "Dy", "share": 50}, "added_cations_1e14_per_cm2": {"Ce": 3.63, "Dy": 3.63}, "method": "Learned potentials made this structure. NEP89 quenched the two films, and PET-MAD relaxed them, and then, with every mass set to 25 u, melted the middle of the stack at 5000 K, held it at 3200 K for 4.5 ps, cooled it to 1400 K in 9 ps and then to 100 K, and relaxed it. r²SCAN in our DFT code at 500 eV (PAW, Γ point, dipole correction) then relaxed it for up to 12 steps, towards 0.12 eV/Å. Atoms tagged 0 stayed where the potentials put them, and those tagged 2 moved as one body. The undoped stacks' and crystalline oxides' values were calculated beforehand in our DFT code, with the same PAW files. A threshold shift is the vacuum step of a blank, which is the same stack with a layer of HfO₂, less this stack's. The learned potential is poor for open 4f shells, so it melted Y in place of Dy, and only the DFT relaxation tells the two apart. There Dy is trivalent, with its 4f electrons held in the core, so their levels are left out of the gap.", "check_against_measurements": "This method missed its check: for six elements, differences between mean shifts were 0.32 V off, where 0.25 was allowed and predicting no change gives 0.44. That supports a large change's direction, and not its size. The other quantities are unchecked. No measured shift was compared for Ce. Measured with Dy alone, in other stacks: about −0.25 V from a 1 nm cap, of which an unknown share reached the interface (Van Elshocht et al., Journal of Vacuum Science and Technology B 27, 209, 2009).", "limits": "There is no silicon channel, gate metal or fixed charge, and the layer was put at the interface by hand. The potentials have no explicit long-range electrostatics. PET-MAD's energies favour large dipoles more than r²SCAN's do, so it probably exaggerates differences between layers. The slab's free faces can set its gap. The melt's height is fixed by an assumed volume for each oxide, which the added thickness mostly repeats.", "note": "This is one small glass. Its step scatters from glass to glass by 0.6 to 1.2 V, depending on the layer, so only the mean of many is a prediction. A state's shares are as our DFT code divides it among the atoms, and another division would give other shares.", "caution": "Some of these results are doubtful; see the notes after them.", "zero_of_the_shifts": "The blank only adds HfO₂ to HfO₂, which should shift nothing, yet its vacuum step lies 0.26 ± 0.05 V from that of the stack with no layer, for an unknown cause. So the zero of these shifts is unsure by about that much, and those from the blank were mostly more negative than the measured ones.", "threshold_shift_of_all_cells_V": {"mean": -0.493, "standard_error": 0.064, "cells": 121, "mean_from_the_stack_with_no_layer": -0.224}, "left_out_of_the_mean_because": "the gap was under 0.2 eV", "r2SCAN": {"vacuum_step_hafnia_less_silica_eV": -2.1, "slab_gap_eV": 0.048, "highest_filled_state_shares": {"O": 0.96, "Si": 0.02, "Hf": 0.0, "Dy": 0.02, "Ce": 0.0}, "lowest_empty_state_shares": {"O": 0.03, "Si": 0.0, "Hf": 0.0, "Dy": 0.0, "Ce": 0.96}, "threshold_shift_V": 0.73, "largest_force_left_eV_per_angstrom": 0.115, "dopants": {"Ce": {"effective_coordination_number": 4.82, "oxygen_bond_angstrom": 2.226, "share_of_its_oxygens_on_Si": 0.32, "share_of_its_oxygens_on_Hf": 0.68}, "Dy": {"effective_coordination_number": 5.72, "oxygen_bond_angstrom": 2.295, "share_of_its_oxygens_on_Si": 0.65, "share_of_its_oxygens_on_Hf": 0.52}}, "Si_O_Si_bridges": 38, "oxygens_on_one_Si": 20, "O_O_bonds": 0}, "structure_from_the_learned_potentials": {"cell_angstrom": [10.5, 10.5, 29.0], "elements": "O O Si O O O O Si Si O O Si O O O Si O O Si Si Si O O Si O O O Si O O Si Si O O O O O Si Si O O O Si Si O O Si O O Si O O O O O O O O O Si O Si Si O O O O Si Si O O Si Hf O O O Hf Hf O O O Hf O Hf O Hf Hf O O Hf Hf O O O O Hf O O O O Hf Hf O Hf Hf O O O O O O O O O Hf Hf Hf Hf O O O O O Hf O O Hf O O O O Hf O O O Hf Hf O O O Hf O O O O O O O O Dy O Ce Ce O O Ce Dy O O O Dy O O Dy O Ce", "tags": "1000101110101100011011011111001100111011010100010001010111100101000010001122121211112122222221222112121221121122111212221221111111121222112212211111111111111111111111", "positions_angstrom": [[8.724, 1.902, 10.945], [0.514, 7.755, 7.81], [7.578, 5.099, 5.849], [5.448, 2.96, 7.203], [0.096, 0.184, 10.691], [6.96, 9.418, 5.632], [3.313, 3.564, 12.891], [0.799, 8.021, 13.167], [3.382, 0.094, 9.256], [1.35, 4.02, 5.264], [1.956, 8.044, 14.348], [0.034, 3.964, 6.249], [0.412, 2.735, 9.875], [4.246, 8.29, 12.931], [3.249, 5.728, 5.495], [6.077, 6.374, 8.102], [7.47, 6.648, 5.275], [9.988, 5.966, 9.653], [9.97, 1.454, 9.886], [3.808, 7.034, 6.259], [5.561, 4.682, 10.419], [1.45, 8.814, 11.904], [5.039, 7.69, 5.43], [7.13, 2.187, 11.21], [7.058, 2.156, 12.831], [7.122, 9.149, 10.122], [6.214, 1.16, 10.403], [4.684, 7.043, 16.89], [6.71, 7.757, 7.536], [0.316, 5.029, 7.44], [6.276, 10.318, 9.455], [3.515, 7.563, 14.144], [4.504, 6.445, 7.633], [2.979, 3.756, 7.336], [3.519, 6.195, 17.606], [2.737, 0.312, 10.712], [0.605, 6.395, 12.833], [4.164, 3.02, 8.16], [0.263, 5.112, 13.852], [6.628, 9.572, 15.657], [4.05, 3.232, 5.012], [1.948, 5.899, 9.234], [5.555, 2.891, 5.597], [1.424, 10.397, 11.55], [9.461, 0.794, 8.443], [3.743, 1.508, 8.568], [9.966, 0.881, 6.913], [4.741, 9.738, 9.479], [0.534, 10.145, 6.601], [2.902, 4.169, 5.744], [2.411, 9.718, 8.34], [6.078, 6.082, 9.706], [6.595, 4.036, 5.084], [7.032, 7.037, 13.202], [0.008, 2.388, 6.637], [8.436, 7.502, 15.33], [5.585, 4.198, 14.213], [4.951, 5.272, 11.803], [3.608, 5.946, 13.96], [0.559, 6.25, 8.451], [9.084, 4.483, 5.683], [8.873, 7.197, 16.819], [1.488, 8.949, 7.254], [4.498, 3.887, 9.502], [8.576, 0.774, 6.103], [6.12, 1.372, 5.422], [6.996, 5.216, 7.384], [7.029, 0.372, 6.358], [4.378, 4.705, 13.248], [2.605, 8.134, 6.368], [6.599, 0.377, 7.982], [6.583, 7.89, 5.911], [6.63, 2.017, 18.756], [5.311, 5.776, 19.661], [6.462, 5.558, 23.98], [1.543, 0.31, 22.174], [4.103, 3.933, 19.722], [2.654, 9.056, 22.456], [0.718, 3.792, 12.926], [9.32, 3.808, 21.976], [5.205, 2.218, 20.145], [2.108, 2.344, 13.947], [6.001, 6.138, 16.654], [9.486, 3.753, 19.722], [4.02, 2.06, 23.944], [4.081, 0.416, 19.927], [0.067, 0.306, 23.561], [4.073, 0.31, 21.98], [9.268, 2.059, 23.935], [2.657, 2.059, 22.465], [7.904, 5.557, 22.452], [9.267, 5.562, 23.931], [6.463, 9.052, 23.98], [2.688, 3.649, 18.247], [1.211, 2.058, 23.988], [5.318, 0.304, 23.565], [4.07, 3.806, 21.981], [5.888, 0.003, 19.21], [6.024, 1.25, 16.958], [6.789, 3.805, 22.173], [3.739, 7.168, 19.684], [5.317, 7.304, 23.558], [0.131, 5.397, 19.412], [5.318, 3.805, 23.566], [7.906, 2.056, 22.458], [3.287, 9.073, 20.352], [2.843, 5.503, 20.37], [1.54, 3.807, 22.175], [5.567, 3.73, 18.216], [8.118, 5.472, 20.13], [9.317, 7.306, 21.969], [6.79, 0.306, 22.171], [2.76, 2.062, 20.318], [5.055, 8.197, 18.033], [9.458, 1.913, 16.486], [0.065, 3.807, 23.564], [8.147, 9.295, 14.282], [2.654, 5.559, 22.458], [1.209, 5.56, 23.982], [9.321, 0.311, 21.973], [8.478, 5.651, 17.067], [4.068, 7.305, 21.974], [6.462, 2.054, 23.984], [6.681, 9.595, 17.579], [8.046, 1.989, 20.357], [0.088, 1.962, 19.954], [1.565, 2.017, 18.564], [8.295, 0.603, 18.044], [4.15, 7.874, 15.615], [8.303, 9.084, 20.374], [6.952, 9.78, 12.842], [0.065, 7.307, 23.556], [2.88, 0.404, 18.28], [1.536, 7.308, 22.164], [4.02, 9.055, 23.931], [7.904, 9.056, 22.45], [6.873, 5.245, 18.409], [8.039, 3.484, 18.336], [6.788, 7.306, 22.163], [1.212, 9.054, 23.98], [9.282, 0.294, 19.872], [9.269, 9.058, 23.926], [4.018, 5.56, 23.936], [0.058, 3.281, 17.758], [9.162, 4.789, 13.823], [6.805, 3.706, 10.728], [7.984, 2.973, 15.433], [0.934, 5.224, 15.299], [1.435, 0.875, 12.862], [0.89, 4.731, 10.669], [0.22, 9.458, 19.406], [1.508, 9.228, 17.614], [6.105, 8.124, 11.797], [0.363, 2.337, 15.092], [8.036, 8.077, 17.928], [5.936, 1.804, 14.917], [7.352, 5.489, 14.816], [0.484, 0.662, 17.308], [10.421, 7.437, 17.232], [9.977, 8.773, 13.6], [9.219, 2.487, 13.469], [3.796, 1.738, 14.848], [8.83, 0.605, 14.915], [1.356, 5.364, 17.457], [1.867, 7.53, 18.794], [9.816, 7.395, 19.766]]}, "structure_after_r2SCAN": {"cell_angstrom": [10.5, 10.5, 29.0], "elements": "O O Si O O O O Si Si O O Si O O O Si O O Si Si Si O O Si O O O Si O O Si Si O O O O O Si Si O O O Si Si O O Si O O Si O O O O O O O O O Si O Si Si O O O O Si Si O O Si Hf O O O Hf Hf O O O Hf O Hf O Hf Hf O O Hf Hf O O O O Hf O O O O Hf Hf O Hf Hf O O O O O O O O O Hf Hf Hf Hf O O O O O Hf O O Hf O O O O Hf O O O Hf Hf O O O Hf O O O O O O O O Dy O Ce Ce O O Ce Dy O O O Dy O O Dy O Ce", "tags": "1000101110101100011011011111001100111011010100010001010111100101000010001122121211112122222221222112121221121122111212221221111111121222112212211111111111111111111111", "positions_angstrom": [[8.771, 1.871, 10.933], [0.514, 7.755, 7.81], [7.578, 5.099, 5.849], [5.448, 2.96, 7.203], [0.13, 0.151, 10.65], [6.96, 9.418, 5.632], [3.339, 3.445, 12.84], [0.824, 7.896, 13.016], [3.4, 0.084, 9.241], [1.35, 4.02, 5.264], [1.964, 7.942, 14.207], [0.034, 3.964, 6.249], [0.45, 2.706, 9.83], [4.278, 8.219, 12.838], [3.249, 5.728, 5.495], [6.077, 6.374, 8.102], [7.47, 6.648, 5.275], [9.984, 5.957, 9.648], [10.008, 1.43, 9.865], [3.808, 7.034, 6.259], [5.594, 4.628, 10.392], [1.475, 8.699, 11.758], [5.039, 7.69, 5.43], [7.165, 2.13, 11.167], [7.082, 2.094, 12.784], [7.132, 9.06, 10.032], [6.254, 1.075, 10.408], [4.69, 6.938, 16.755], [6.71, 7.757, 7.536], [0.316, 5.029, 7.44], [6.287, 10.259, 9.426], [3.532, 7.486, 14.028], [4.504, 6.445, 7.633], [2.979, 3.756, 7.336], [3.541, 6.054, 17.449], [2.771, 0.29, 10.71], [0.625, 6.256, 12.722], [4.164, 3.02, 8.16], [0.286, 4.984, 13.769], [6.716, 9.387, 15.585], [4.05, 3.232, 5.012], [1.945, 5.899, 9.239], [5.555, 2.891, 5.597], [1.452, 10.306, 11.499], [9.461, 0.794, 8.443], [3.743, 1.508, 8.568], [9.966, 0.881, 6.913], [4.748, 9.709, 9.443], [0.534, 10.145, 6.601], [2.902, 4.169, 5.744], [2.411, 9.718, 8.34], [6.092, 6.043, 9.7], [6.595, 4.036, 5.084], [6.999, 6.843, 13.137], [0.008, 2.388, 6.637], [8.528, 7.349, 15.187], [5.561, 4.081, 14.184], [4.986, 5.179, 11.782], [3.616, 5.863, 13.883], [0.559, 6.25, 8.451], [9.084, 4.483, 5.683], [8.908, 7.047, 16.685], [1.488, 8.949, 7.254], [4.494, 3.871, 9.504], [8.576, 0.774, 6.103], [6.12, 1.372, 5.422], [6.996, 5.216, 7.384], [7.029, 0.372, 6.358], [4.375, 4.608, 13.197], [2.605, 8.134, 6.368], [6.599, 0.377, 7.982], [6.583, 7.89, 5.911], [6.607, 1.894, 18.604], [5.318, 5.651, 19.512], [6.42, 5.442, 23.811], [1.501, 0.194, 22.005], [4.098, 3.827, 19.55], [2.612, 8.94, 22.287], [0.756, 3.662, 12.861], [9.278, 3.692, 21.807], [5.174, 2.109, 19.978], [2.1, 2.237, 13.88], [6.026, 6.056, 16.513], [9.473, 3.629, 19.57], [3.978, 1.944, 23.775], [4.068, 0.302, 19.771], [0.026, 0.19, 23.392], [4.031, 0.194, 21.811], [9.226, 1.943, 23.766], [2.615, 1.943, 22.296], [7.862, 5.441, 22.283], [9.225, 5.446, 23.762], [6.422, 8.936, 23.812], [2.692, 3.522, 18.087], [1.169, 1.942, 23.819], [5.277, 0.188, 23.396], [4.028, 3.69, 21.812], [5.875, -0.114, 19.093], [6.005, 1.076, 16.829], [6.747, 3.689, 22.004], [3.752, 7.054, 19.549], [5.275, 7.188, 23.39], [0.121, 5.282, 19.293], [5.276, 3.69, 23.397], [7.864, 1.94, 22.289], [3.245, 8.963, 20.168], [2.834, 5.386, 20.192], [1.498, 3.692, 22.006], [5.561, 3.611, 18.039], [8.104, 5.364, 19.97], [9.276, 7.19, 21.8], [6.748, 0.19, 22.002], [2.73, 1.938, 20.157], [5.048, 8.071, 17.924], [9.439, 1.796, 16.396], [0.023, 3.691, 23.395], [8.204, 9.179, 14.192], [2.612, 5.443, 22.289], [1.168, 5.444, 23.813], [9.28, 0.195, 21.804], [8.514, 5.505, 16.941], [4.026, 7.189, 21.805], [6.421, 1.938, 23.816], [6.702, 9.451, 17.489], [8.025, 1.856, 20.194], [0.075, 1.845, 19.822], [1.562, 1.907, 18.427], [8.291, 0.47, 17.903], [4.141, 7.806, 15.513], [8.261, 8.98, 20.193], [7.051, 9.631, 12.733], [0.023, 7.191, 23.387], [2.88, 0.306, 18.106], [1.495, 7.192, 21.995], [3.978, 8.939, 23.762], [7.862, 8.94, 22.281], [6.867, 5.121, 18.244], [8.031, 3.352, 18.187], [6.746, 7.19, 21.994], [1.17, 8.938, 23.812], [9.294, 0.18, 19.719], [9.227, 8.942, 23.757], [3.976, 5.444, 23.767], [0.056, 3.168, 17.649], [9.195, 4.626, 13.746], [6.84, 3.643, 10.662], [7.942, 2.814, 15.349], [0.967, 5.123, 15.204], [1.43, 0.721, 12.856], [0.873, 4.694, 10.632], [0.216, 9.287, 19.312], [1.522, 9.107, 17.527], [6.158, 7.993, 11.694], [0.377, 2.244, 15.038], [8.054, 7.903, 17.805], [5.89, 1.78, 14.829], [7.381, 5.369, 14.691], [0.435, 0.508, 17.249], [10.443, 7.318, 17.123], [9.992, 8.637, 13.422], [9.258, 2.334, 13.384], [3.759, 1.656, 14.842], [8.907, 0.492, 14.798], [1.386, 5.259, 17.361], [1.888, 7.382, 18.629], [9.743, 7.256, 19.612]]}, "notes_on_the_results": {"known_limit": "Where our DFT code holds a lanthanide's 4f shell in the core, it uses pslibrary's PAW files with an added f projector. That projector was set by agreement with VASP, so a repeat in VASP isn't wholly independent. "}, "run_times": ["melt and quench of 2 cells with the learned potential PET-MAD, 64 runs (166 atoms): 2,069 to 6,482 s each on 4 vCPUs (AMD EPYC, Intel Xeon).", "r²SCAN relaxation in our DFT code, 128 runs (166 atoms): 449 to 12,205 s each on 16 vCPUs (AMD EPYC, Intel Xeon).", "HSE06 single point in our DFT code, 3 runs (166 atoms): 586 to 864 s each on 16 vCPUs (AMD EPYC, Intel Xeon)."]}